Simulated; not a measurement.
{"formula": "La2Pd4Ga3Al", "space_group": "P-4m2", "property": "plasma frequency and Fermi velocity", "method": {"name": "r²SCAN", "program": "The DFT code and BoltzTraP2 26.3.1", "known_error": "In our tests on 28 metals, its plasma frequencies missed the measured ones by 13% in the median and were mostly too high, most of all in the magnets Fe and FeSn, at 1.7 and 2.6 times the measured."}, "notes": ["BoltzTraP2 interpolated the bands from 660 irreducible k-points. The sums over the Fermi surface are at 300 K, without spin–orbit coupling. The plasma frequency is Drude's, unscreened. All electrons are taken to have one mean free path λ, which isn't calculated. Correlations that make electrons heavier are left out."], "structure": {"cell": {"a": 4.399, "c": 10.138}, "sites": [["La", "2g", 0, 0.5, 0.2484], ["Pd", "1a", 0, 0, 0], ["Pd", "1b", 0.5, 0.5, 0], ["Pd", "2g", 0, 0.5, 0.6283], ["Ga", "1c", 0.5, 0.5, 0.5], ["Ga", "2g", 0, 0.5, 0.876], ["Al", "1d", 0, 0, 0.5]], "relaxed_in": "r²SCAN", "starting_structure": "a calculated one from the Alexandria database"}, "values": {"plasma_frequency_eV": 4.32, "rms_fermi_velocity_1e5_m_per_s": 4.47, "resistivity_times_mean_free_path_1e-16_ohm_m2": 12.8, "lowest_plasma_frequency_eV": 2.92, "highest_plasma_frequency_eV": 4.87, "resistivity_times_mean_free_path_along_best_axis_1e-16_ohm_m2": 9.89, "resistivity_times_mean_free_path_along_worst_axis_1e-16_ohm_m2": 30.9}, "ground_state": {"method": "r²SCAN", "program": "dft", "energy_above_hull_meV_per_atom": 11, "magnetic_order": "none"}, "notes_on_the_results": {"notes": ["The plasma frequency is 4.87 eV in the ab plane and 2.92 along c, with a root mean square of 4.32. On their own k-mesh, these sums have 0.70 states per eV and atom at the Fermi level.", "The resistivity times λ is 9.89 × 10⁻¹⁶ Ω m² in the ab plane and 30.9 along c, with a harmonic mean of 12.8."]}, "run_times": {"this_property": ["r²SCAN single point with band energies (10 atoms, 256 k-points, bands at 50 k-points): 28 s on 4 vCPUs (AMD EPYC).", "r²SCAN single point with band energies, 6 runs (10 atoms, 256 k-points): from 15 s (bands at 115 k-points) to 37 s (bands at 320 k-points) on 16 vCPUs (AMD EPYC), summing to 2.6 min.", "BoltzTraP2, band interpolation and Boltzmann transport, 4 runs (10 atoms, 10 bands): from 4 s (115 irreducible k-points) to 7 s (660 irreducible k-points) on 4 vCPUs (AMD EPYC), summing to 21 s.", "Together these used 45 vCPU-minutes."]}}